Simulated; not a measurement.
{"material": "amorphous Al₃₉Hf₂₅Sr₂₁Y₁₅ oxide", "family": "amorphous high-κ oxides", "design": {"base": "Al", "second": "Hf", "second_percent": 25, "third": "Y", "third_percent": 15, "fourth": "Sr", "fourth_percent": 21, "nitrogen": 0}, "nominal_atomic_percent": {"Al": 15.48, "Hf": 9.92, "O": 60.32, "Sr": 8.33, "Y": 5.95}, "method": "One cell of this glass, which learned potentials quenched from the melt and DFT then relaxed. One cell's values scatter about the glass's. Springs kept the hot anions from pairing. So fast a quench leaves more disorder than a real glass has, and the composition may really crystallise or unmix. VASP then calculated the cells in r²SCAN+rVV10 at one k-point, without spin. A cell counts as relaxed if no force is over 0.15 eV/Å. A learned potential proposes how the ions follow a strain or a field, and directions in which it slides are pinned. That can leave one cell's modulus a fifth too high. The moduli are Voigt's averages, an upper bound. Neighbours are counted within 1.32 times the cation's usual distance to its three nearest anions, and their means are over the cations. The mean bond length averages each kind of bond's median. The formation energy is from the elements' crystals and molecules, whose runs had their own cutoff and k-meshes, with no correction. The electrons' responses are plain r²SCAN's. The spectrum is of independent electrons on a finer mesh, with the empty bands raised by HSE06's shift. Tauc's line is fitted where α is 30,000 to 200,000 per cm, and no gap is given where it ends well below the cells' lowest transitions. The index is at 633 nm, from ε∞ in a finite field, with that spectrum's dispersion.", "check_against_measurements": {"summary": "Against measurements on dense films and bulk glasses of oxides and oxynitrides, this method's mean error, and its root-mean-square error in a change, were: density 1% low and 5% (45 cases); Young's modulus 18% low and 21% (29 cases); index 1% high and 3% (34 cases); dielectric constant κ 3% low and 37% (76 cases); Tauc gap 13% low and 23% (31 cases, and 1 with no value). Over amorphous materials of all sorts, they were 1% high and 2% for 50 bond lengths, and 1% high and 13% for 53 coordination numbers. No formation energy or thermal conductivity was compared.", "properties": {"density": {"bar": "met", "least_change_taken_as_resolved": "12%"}, "Young's modulus": {"bar": "missed, with an error in a change of 21% (23% among films), against a bar of 11% and 64% for predicting no change", "least_change_taken_as_resolved": "26%"}, "refractive index": {"bar": "missed, with an error in a change of 4.1% among films, against a bar of 3.5% and 19% for predicting no change", "least_change_taken_as_resolved": "7%"}, "dielectric constant κ": {"bar": "missed, with an error in a change of 37% (45% among films), against a bar of 15% and 90% for predicting no change", "least_change_taken_as_resolved": "57%"}, "Tauc gap": {"bar": "missed, with an error in a change of 23%, against a bar of 9% and 39% for predicting no change", "least_change_taken_as_resolved": "26%"}, "mean bond length": {"bar": "missed, with an error in a change of 2.7% among films, against a bar of 2% and 22% for predicting no change", "least_change_taken_as_resolved": "4%"}, "mean coordination number": {"bar": "missed, with an error in a change of 13% (15% among films), against a bar of 10% and 69% for predicting no change", "least_change_taken_as_resolved": "17%"}}}, "atoms_in_the_cell": {"Al": 16, "Hf": 10, "O": 62, "Sr": 9, "Y": 6}, "density_g_per_cm3": 5.326, "youngs_modulus_gpa": 99.746, "mean_coordination": 5.415, "mean_bond_length_angstrom": 2.172, "formation_energy_ev_per_atom": -3.493, "bulk_modulus_gpa": 88.903, "shear_modulus_gpa": 37.984, "failures": [], "structure_from_the_learned_potential": {"cubic_cell_side_angstrom": 11.234, "positions_angstrom": {"Al": [[1.269, 5.519, 0.21], [8.724, 3.927, 2.245], [3.912, 10.591, 9.983], [0.146, 3.847, 8.782], [10.65, 6.099, 7.062], [2.238, 8.176, 9.766], [5.063, 0.01, 1.58], [7.249, 9.305, 1.105], [2.788, 6.066, 2.783], [8.736, 5.731, 9.216], [10.195, 1.036, 6.482], [4.093, 4.517, 0.253], [11.1, 5.571, 3.041], [9.687, 1.549, 0.549], [2.876, 1.761, 2.138], [4.031, 6.102, 5.534]], "Hf": [[1.902, 0.718, 7.464], [6.889, 10.668, 6.325], [2.432, 9.562, 1.794], [0.599, 10.598, 10.572], [8.546, 2.398, 8.815], [3.79, 8.857, 6.997], [9.13, 8.546, 3.899], [6.621, 6.023, 0.798], [8.274, 10.528, 9.315], [7.301, 6.133, 6.213]], "O": [[1.102, 4.238, 10.238], [1.978, 1.857, 3.613], [9.297, 5.426, 6.168], [4.276, 5.878, 3.761], [0.625, 1.118, 5.933], [7.756, 2.828, 3.281], [7.797, 10.061, 4.669], [7.732, 7.39, 4.722], [4.611, 1.426, 2.542], [2.374, 10.142, 6.563], [2.404, 7.77, 2.688], [10.599, 7.204, 3.509], [11.193, 1.259, 10.886], [5.391, 6.958, 6.318], [5.013, 5.954, 10.697], [4.698, 9.95, 8.558], [9.995, 9.787, 10.071], [1.076, 9.294, 9.025], [8.519, 1.08, 10.41], [10.13, 11.148, 7.804], [6.256, 7.878, 1.448], [0.616, 4.881, 7.436], [9.48, 1.214, 4.888], [7.384, 6.095, 8.17], [9.654, 4.147, 9.201], [11.185, 5.637, 1.304], [6.771, 10.898, 1.751], [6.328, 1.079, 5.338], [10.066, 4.194, 3.435], [7.786, 5.388, 2.265], [3.065, 9.287, 10.904], [9.565, 2.572, 7.084], [2.982, 7.534, 5.622], [3.008, 3.123, 1.105], [0.57, 9.463, 0.904], [7.42, 0.727, 7.985], [4.846, 0.312, 11.095], [3.939, 3.497, 9.972], [5.195, 9.732, 5.814], [1.051, 2.363, 8.417], [1.312, 6.904, 10.414], [3.698, 4.603, 6.322], [6.81, 4.314, 5.622], [9.997, 6.823, 8.595], [5.577, 4.227, 1.206], [8.111, 6.323, 10.746], [0.05, 7.567, 6.389], [3.341, 1.65, 6.655], [2.236, 0.43, 1.109], [2.427, 0.286, 9.484], [1.785, 10.199, 3.58], [1.476, 5.392, 3.762], [2.833, 5.575, 1.08], [10.573, 9.729, 4.624], [4.317, 9.939, 2.442], [3.382, 7.609, 8.562], [7.229, 9.457, 10.592], [7.983, 9.342, 7.703], [6.922, 3.29, 9.005], [9.793, 0.754, 2.113], [8.718, 8.946, 2.006], [8.911, 3.095, 0.743]], "Sr": [[10.167, 7.676, 0.381], [6.227, 2.349, 11.092], [5.546, 3.679, 3.518], [5.948, 7.709, 9.283], [5.401, 2.83, 7.166], [3.79, 0.223, 4.664], [5.523, 8.195, 3.792], [2.943, 5.258, 8.578], [1.698, 3.495, 5.456]], "Y": [[10.484, 8.939, 7.839], [1.119, 8.27, 4.588], [2.143, 2.26, 10.541], [0.154, 0.445, 3.691], [8.838, 3.469, 5.17], [7.921, 0.67, 3.405]]}}, "structure_relaxed_by_dft": {"cubic_cell_side_angstrom": 11.22, "positions_angstrom": {"Al": [[1.267, 5.518, 0.21], [8.72, 3.93, 2.243], [3.905, 10.573, 9.966], [0.165, 3.847, 8.775], [10.635, 6.088, 7.057], [2.22, 8.164, 9.748], [5.053, 0.006, 1.574], [7.243, 9.302, 1.093], [2.79, 6.062, 2.775], [8.722, 5.719, 9.209], [10.179, 1.04, 6.477], [4.097, 4.498, 0.27], [11.087, 5.558, 3.038], [9.682, 1.549, 0.543], [2.876, 1.764, 2.14], [4.026, 6.092, 5.519]], "Hf": [[1.891, 0.7, 7.457], [6.879, 10.663, 6.303], [2.422, 9.553, 1.79], [0.584, 10.586, 10.549], [8.561, 2.392, 8.811], [3.788, 8.829, 6.98], [9.117, 8.533, 3.895], [6.613, 6.014, 0.813], [8.267, 10.519, 9.285], [7.283, 6.12, 6.218]], "O": [[1.14, 4.24, 10.217], [1.987, 1.861, 3.621], [9.272, 5.418, 6.17], [4.284, 5.877, 3.748], [0.622, 1.11, 5.924], [7.731, 2.837, 3.264], [7.77, 10.05, 4.64], [7.718, 7.39, 4.734], [4.609, 1.418, 2.539], [2.361, 10.113, 6.544], [2.39, 7.76, 2.677], [10.586, 7.192, 3.5], [11.181, 1.268, 10.861], [5.368, 6.956, 6.33], [5.011, 5.93, 10.688], [4.692, 9.926, 8.541], [9.981, 9.774, 10.052], [1.075, 9.291, 8.997], [8.52, 1.068, 10.402], [10.113, 11.157, 7.817], [6.247, 7.879, 1.444], [0.63, 4.881, 7.428], [9.458, 1.212, 4.885], [7.361, 6.08, 8.175], [9.662, 4.147, 9.199], [11.165, 5.617, 1.3], [6.765, 10.897, 1.726], [6.313, 1.096, 5.322], [10.064, 4.175, 3.441], [7.821, 5.414, 2.26], [3.053, 9.276, 10.885], [9.553, 2.579, 7.069], [2.976, 7.52, 5.598], [3.018, 3.124, 1.111], [0.561, 9.458, 0.904], [7.418, 0.738, 7.962], [4.83, 0.316, 11.076], [3.963, 3.47, 9.966], [5.185, 9.724, 5.802], [1.038, 2.349, 8.408], [1.285, 6.913, 10.418], [3.698, 4.584, 6.301], [6.777, 4.311, 5.619], [9.975, 6.817, 8.578], [5.581, 4.22, 1.235], [8.095, 6.312, 10.737], [0.045, 7.549, 6.369], [3.338, 1.631, 6.658], [2.236, 0.434, 1.116], [2.427, 0.279, 9.467], [1.778, 10.194, 3.574], [1.482, 5.378, 3.753], [2.833, 5.57, 1.074], [10.547, 9.722, 4.642], [4.311, 9.926, 2.442], [3.368, 7.591, 8.551], [7.225, 9.443, 10.567], [7.982, 9.338, 7.658], [6.942, 3.3, 9.011], [9.78, 0.756, 2.106], [8.706, 8.948, 2.003], [8.901, 3.094, 0.739]], "Sr": [[10.148, 7.668, 0.386], [6.235, 2.341, 11.109], [5.503, 3.635, 3.546], [5.934, 7.695, 9.289], [5.4, 2.824, 7.183], [3.77, 0.218, 4.659], [5.516, 8.192, 3.786], [2.988, 5.234, 8.57], [1.678, 3.492, 5.463]], "Y": [[10.466, 8.935, 7.802], [1.115, 8.272, 4.584], [2.156, 2.25, 10.531], [0.155, 0.454, 3.692], [8.803, 3.464, 5.162], [7.913, 0.673, 3.386]]}}, "run_times": ["melt and quench on the learned potential PET-MAD-S 1.6 (with VASP's single points, to correct its pressure), 6 runs (96 to 103 atoms): 3,875 to 7,868 s each on 4 vCPUs (AMD EPYC, Intel Xeon).", "r²SCAN+rVV10 relaxation in VASP, 6 runs (96 to 103 atoms): 320 to 438 s each on 16 vCPUs (AMD EPYC).", "r²SCAN response to a field in VASP, 4 runs (96 to 103 atoms): 824 to 2,202 s each on 16 vCPUs (AMD EPYC, Intel Xeon).", "r²SCAN+rVV10 force constants in VASP, 4 runs (96 to 103 atoms): 535 to 939 s each on 16 vCPUs (AMD EPYC).", "r²SCAN+rVV10 elastic constants in VASP, 5 runs (96 to 103 atoms): 972 to 1,246 s each on 16 vCPUs (AMD EPYC, Intel Xeon).", "HSE06 levels in VASP, 4 runs (96 to 103 atoms): 161 to 272 s each on 16 vCPUs (AMD EPYC).", "r²SCAN optical spectrum in VASP, 4 runs (96 to 103 atoms): 512 to 910 s each on 16 vCPUs (AMD EPYC).", "r²SCAN+rVV10 elastic constants in VASP, with no result: 1,290 s on 16 vCPUs (AMD EPYC)."]}